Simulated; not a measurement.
{"formula": "Ba2Mg3F10", "space_group": "C2/m", "property": "effective masses", "method": {"name": "r²SCAN without spin–orbit coupling or phonons, as the bare bands' conductivity masses, averaged over each edge's carriers at 300 K", "program": "The DFT code and BoltzTraP2 26.3.1", "known_error": "We have no test on bands as narrow as its holes', whose masses depend strongly on the functional, and whose real carriers often hop as small polarons, while in our tests the electrons' masses of 12 semiconductors were 8% off HSE06's."}, "notes": ["A carrier's mass is the harmonic mean over directions.", "The distance to the next band is the least at one k-point, among the states within 0.1 eV of the edge.", "A density-of-states mass gives the effective density of states at 300 K, and can lie under the conductivity mass where a band isn't parabolic.", "Coordinates of k are in the reciprocal axes of the conventional cell.", "The remaining notes are on the crystal's structure and ground state.", "The gap of a halide in r²SCAN is typically 25 to 35% too narrow, by our tests."], "structure": {"cell": {"a": 18.487, "b": 5.931, "c": 7.783, "beta": 112}, "sites": [["Ba", "4i", 0.1143, 0, 0.7203], ["Ba", "4i", 0.2172, 0, 0.3154], ["Mg", "4g", 0, 0.2465, 0], ["Mg", "4i", 0.3227, 0, 0.984], ["Mg", "4i", 0.4262, 0, 0.5456], ["F", "4e", 0.25, 0.25, 0], ["F", "4h", 0, 0.2805, 0.5], ["F", "4i", 0.0168, 0, 0.1801], ["F", "4i", 0.2634, 0, 0.7195], ["F", "4i", 0.3664, 0, 0.2566], ["F", "4i", 0.4781, 0, 0.8179], ["F", "8j", 0.1107, 0.2473, 0.0263], ["F", "8j", 0.148, 0.262, 0.4736]], "relaxed_in": "r²SCAN", "starting_structure": "a calculated one from the Materials Project"}, "values": {"electron_mass_mₑ": 0.53, "electron_masses_by_direction_mₑ": {"at 21° from the normal to the ab plane": 0.47, "along b": 0.54, "at 21° from a": 0.58}, "electron_density_of_states_mass_mₑ": 0.52, "effective_density_of_conduction_states_at_300_K_per_cm3": 9.4e+18, "conduction_bottom_at": "Γ", "distance_to_the_next_conduction_band_eV": 0.55, "hole_mass_mₑ": 20, "hole_masses_by_direction_mₑ": {"along b": 16, "at 12° from c": 22, "at 12° from the normal to the bc plane": 26}, "hole_density_of_states_mass_mₑ": 11, "effective_density_of_valence_states_at_300_K_per_cm3": 9.4e+20, "valence_top_at": "zone-boundary point k = (1, 0, −0.5)", "distance_to_the_next_valence_band_eV": 0.0}, "ground_state": {"method": "r²SCAN", "program": "dft", "energy_above_hull_meV_per_atom": 0, "magnetic_order": "none"}, "run_times": {"this_property": ["r²SCAN single point with band energies, 5 runs (30 atoms, 24 k-points): from 12 s (bands at 43 k-points) to 58 s (bands at 320 k-points) on 16 vCPUs, summing to 2.6 min.", "BoltzTraP2, band interpolation and Boltzmann transport (30 atoms, 12 bands, 326 irreducible k-points): 6 s on 4 vCPUs (AMD EPYC).", "Together these used 43 vCPU-minutes."]}}